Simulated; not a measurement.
{"formula": "Sc4Co3Sb4", "space_group": "Pm", "property": "magnetic ground state among collinear orders", "method": {"name": "r²SCAN", "program": "dft", "known_error": "On metals of V to Ni other than oxides and halides in our tests, it told rightly whether a magnet has a net moment or is an antiferromagnet in 82 of 96, made strong magnets' net moments 14% too large on average, and gave moments to 13 of 22 that have no magnetic order. Its competing phases and elements may have used any of our builds. Put on one zero, their energies agreed within 0.13 meV per atom in nine of ten, but about one magnetic run in fifty ended in another state."}, "notes": ["The moments are spins alone, and a site's is that within a sphere whose radius is about 0.4 of its atom's shortest bond.", "A label such as Sc1 counts that element's sites, in the structure's order.", "The values with spin–orbit coupling rest on a further run, with no atom moved and the spins started along c. All the others leave it out.", "Moments that are too large can reverse the polarisation's sign, as they do in iron.", "r²SCAN puts the magnetic metals Cr, Fe and Co too low in energy beside many of their compounds, so one that has been made can seem unstable, most of all where that element is among its competing phases.", "In our tests r²SCAN made most magnetic metals' net moments too large, a few by over half. A weak moment can be several times too large, and even a large one may not be real."], "caution": "Some of these results are doubtful; see the notes after them.", "structure": {"cell": {"a": 6.907, "b": 4.286, "c": 7.28, "beta": 90.41}, "sites": [["Sc", "1a", 0, 0, 0], ["Sc", "1a", 0.4929, 0, 0.9455], ["Sc", "1b", 0.0035, 0.5, 0.4557], ["Sc", "1b", 0.5052, 0.5, 0.5018], ["Co", "1a", 0.1472, 0, 0.6572], ["Co", "1a", 0.6396, 0, 0.2951], ["Co", "1b", 0.3618, 0.5, 0.1545], ["Sb", "1a", 0.2661, 0, 0.3234], ["Sb", "1a", 0.7739, 0, 0.6363], ["Sb", "1b", 0.2364, 0.5, 0.818], ["Sb", "1b", 0.7405, 0.5, 0.1273]], "relaxed_in": "r²SCAN", "starting_structure": "a calculated one from the Alexandria database"}, "values": {"magnetic_order": "ferromagnetic", "kind_of_order_is_decided_in_this_method": true, "net_moment_μB_per_formula_unit": 2.84, "magnetisation_T": 0.15, "site_moments_μB": {"Sc1": -0.1, "Sc2": -0.13, "Sc3": -0.14, "Sc4": -0.15, "Co1": 0.99, "Co2": 1.4, "Co3": 1.33, "Sb1": 0.04, "Sb2": 0.03, "Sb3": 0.03, "Sb4": 0.04}, "spin_polarisation_at_fermi_level_percent": -57, "with_spin_orbit": {"sizes_of_spin_moments_μB": {"Co": {"from": 0.99, "to": 1.4}}, "net_spin_moment_μB_per_formula_unit": 2.85}, "without_it_on_the_same_k_points": {"sizes_of_spin_moments_μB": {"Co": {"from": 0.99, "to": 1.4}}, "net_spin_moment_μB_per_formula_unit": 2.87}, "list_of_orders": [{"order": "parallel spins", "energy_meV_per_magnetic_atom": 0}, {"order": "spins opposed in none of the Co2–Co3 pairs at 3.05 Å, none of the Co1–Co2 pairs at 4.32 Å, none at 4.37 Å and all of the Co1–Co3 pairs at 4.45 Å", "energy_meV_per_magnetic_atom": 18.0}, {"order": "spins opposed in none of the Co2–Co3 pairs at 3.05 Å, all of the Co1–Co2 pairs at 4.32 Å, all at 4.37 Å and none of the Co1–Co3 pairs at 4.45 Å", "energy_meV_per_magnetic_atom": 18.8}, {"order": "spins opposed in all of the Co2–Co3 pairs at 3.05 Å, all of the Co1–Co2 pairs at 4.32 Å, none at 4.37 Å and none of the Co1–Co3 pairs at 4.45 Å", "energy_meV_per_magnetic_atom": 91}]}, "ground_state": {"method": "r²SCAN", "program": "dft", "energy_above_hull_meV_per_atom": 98}, "notes_on_the_results": {"notes": ["By their coarse meshes of k-points, the list's energies can be several meV off.", "The polarisation is averaged over about 0.1 eV, and is negative since it favours the minority spin.", "This is the lowest state found from 26 collinear starts. The list's distances and energies, per Co, are from rougher runs with fewer k-points, on the structure relaxed from parallel spins. With the two compared states relaxed and with the full k-points, the best other state lies 16.6 meV per Co higher. The list leaves out further states, from +36 up."]}}